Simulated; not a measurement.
{"formula": "Ga2GeSe", "space_group": "I-42d", "property": "point defect", "of": {"defect": "F on Se's site"}, "method": {"name": "DD-RSH-CAM supercell at one k-point, with the atoms held where r²SCAN left them after a search in PBEsol, and corrected for its size", "program": "VASP 6.6.1, with our DFT code for the band gap and the permittivities, and pydefect 0.10.1 for the correction", "known_error": "Seventeen donors' levels were 0.19 eV from measured ones on average, but the six deeper than 0.1 eV were 0.4 off and the worst 1.7."}, "notes": ["Charges from +1 to −1 were calculated, in a supercell of 48 atoms whose images lie 10.7 Å apart. There, at one mean-value k-point, away from Γ, VASP relaxed ten defect structures with PBEsol, and then, with r²SCAN, the best at each charge that the defect held. A relaxation stops, often at its first step in the second functional, once it is predicted to gain under 4 meV more in the first or 8 meV in the second, and that gain is counted. One that runs out of steps may have up to 50 meV left. The size correction (after Kumagai and Oba) uses a static permittivity of 15.5 to 16.4 by axis.", "Only the nearest neighbours are listed, so longer bonds may be left out."], "structure": {"cell": {"a": 5.728, "c": 11.579}, "sites": [["Ga", "8d", 0.2283, 0.25, 0.125], ["Ge", "4a", 0, 0, 0], ["Se", "4b", 0, 0, 0.5]], "relaxed_in": "r²SCAN", "starting_structure": "a calculated one from the Alexandria database"}, "values": {"host_band_gap_eV": 1.33, "stable_charges": [1, -1], "further_charges_may_be_stable": true, "transition_levels": [{"charges": "+1/-1", "above_valence_band_eV": 0.59, "below_conduction_band_eV": 0.74}]}, "ground_state": {"method": "r²SCAN", "program": "our DFT code", "energy_above_hull_meV_per_atom": 0, "magnetic_order": "none"}, "notes_on_the_results": {"notes": ["VASP then ran DD-RSH-CAM on three of the defect's structures and on the perfect cell, with the atoms held. Those are the states that were stable in r²SCAN or might become so, and the hybrid hasn't tested any other charge. The valence-band top is the perfect cell's highest level, moved by r²SCAN's step from its k-point to the true top, and the gap of 1.3 eV is DD-RSH-CAM's by our DFT code. DD-RSH-CAM's share of exact exchange falls from 100% at short range to 8% at long range, which is the inverse of the crystal's electronic permittivity, and is half way between at 0.4 Å.", "As the Fermi level rises through the gap, the defect's charge goes from +1 to −1. (+1/−1) lies 0.59 eV above the valence-band top and 0.74 eV below the conduction-band bottom. It takes more than one electron at once, but there the charge 0 lies 0.03 eV higher, so near that a negative U isn't shown.", "Counting from the valence-band top, the study from r²SCAN's energies, in HSE06's gap of 1.2 eV, has (+1/−1) at 0.56 eV. That puts (+1/−1) 0.64 eV below HSE06's conduction-band bottom.", "At a charge of +1, it has 4 Ga at 2.42 to 2.60 Å, where Se had 4 Ga at 2.56 Å. At a charge of −1, it has 2 Ga at 2.04 Å, where Se had 4 Ga at 2.56 Å (of which 2 Ga are now 3.04 to 3.12 Å away), and lies 1.3 Å off the site, and 2 Ga atoms have moved 0.7 to 0.8 Å towards the defect's site.", "The remaining notes are on the crystal's structure and ground state.", "At its size, the gap in r²SCAN is typically 20 to 40% too narrow, by our tests, and can be under half the real one."]}, "run_times": {"this_property": ["Our DFT code, r²SCAN DFPT permittivity and Born charges with their ground state (8 atoms, 147 k-points, further k-points of its own for the field's response): 59 s on 16 vCPUs (AMD EPYC).", "Our DFT code, RPA@r²SCAN dielectric matrix at one q-point with its ground state (8 atoms, 4 k-points, 793 empty bands, 150 eV screening cutoff): 16 s on 16 vCPUs (AMD EPYC).", "Our DFT code, DD-RSH-CAM single point (8 atoms, 75 k-points): 42 s on 16 vCPUs (AMD EPYC).", "Our DFT code, DD-RSH-CAM's screened stand-in single point with band energies (8 atoms, 75 k-points, bands at 1 k-point): 53 s on 16 vCPUs (AMD EPYC).", "Our DFT code, r²SCAN single point (8 atoms, 75 k-points): 15 s on 4 vCPUs (Intel Xeon).", "Our DFT code, HSE06 single point with band energies (8 atoms, 75 k-points, bands at 1 k-point): 26 s on 16 vCPUs (AMD EPYC).", "Our DFT code, r²SCAN single point with band energies (8 atoms, 5×5×5 k-mesh, bands at 4 k-points): 10 s on 4 vCPUs (AMD EPYC).", "Our DFT code, r²SCAN DFPT Γ-point phonons, permittivity and Born charges with their ground state (8 atoms, 147 k-points, further k-points of its own for the field's response): 79 s on 16 vCPUs (AMD EPYC).", "pydefect, finite-size charge corrections, 11 runs: 2 to 3 s each on 4 vCPUs, summing to 26 s.", "Its runs, timed or not, include those on the perfect crystal, and the semilocal search for the defect's structures."]}}